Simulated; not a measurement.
{"material": "amorphous SiO₂/largely crystalline HfO₂ with an oxide layer of 75% Pr and 25% Sr", "family": "dipole layers between amorphous silica and largely crystalline hafnia", "design": {"dopant": "Sr", "codopant": "Pr", "share": 75}, "added_cations_1e14_per_cm2": {"Pr": 5.44, "Sr": 1.81}, "method": "Learned potentials made this structure. NEP89 quenched the two films, and PET-MAD relaxed them, and then, with every mass set to 25 u, melted the middle of the stack at 5000 K, held it at 3200 K for 4.5 ps, cooled it to 1400 K in 9 ps and then to 100 K, and relaxed it. r²SCAN in our DFT code at 500 eV (PAW, Γ point, dipole correction) then relaxed it for up to 12 steps, towards 0.12 eV/Å. Atoms tagged 0 stayed where the potentials put them, and those tagged 2 moved as one body. The undoped stacks' and crystalline oxides' values were calculated beforehand in our DFT code, with the same PAW files. A threshold shift is the vacuum step of a blank, which is the same stack with a layer of HfO₂, less this stack's. The learned potential is poor for open 4f shells, so it melted La in place of Pr, and only the DFT relaxation tells the two apart. There Pr is trivalent, with its 4f electrons held in the core, so their levels are left out of the gap.", "check_against_measurements": "This method missed its check: for six elements, differences between mean shifts were 0.32 V off, where 0.25 was allowed and predicting no change gives 0.44. That supports a large change's direction, and not its size. The other quantities are unchecked. No measured shift was compared for Pr. Measured with Sr alone, in other stacks: the most negative of five caps of unknown dose (Kirsch et al., Applied Physics Letters, 2008), whose shifts were 0.25 to 0.6 V in size (Sivasubramani et al., VLSI Symposium 2007).", "limits": "There is no silicon channel, gate metal or fixed charge, and the layer was put at the interface by hand. The potentials have no explicit long-range electrostatics. PET-MAD's energies favour large dipoles more than r²SCAN's do, so it probably exaggerates differences between layers. The slab's free faces can set its gap. The melt's height is fixed by an assumed volume for each oxide, which the added thickness mostly repeats.", "note": "This is one small glass. Its step scatters from glass to glass by 0.6 to 1.2 V, depending on the layer, so only the mean of many is a prediction. A state's shares are as our DFT code divides it among the atoms, and another division would give other shares.", "caution": "Some of these results are doubtful; see the notes after them.", "zero_of_the_shifts": "The blank only adds HfO₂ to HfO₂, which should shift nothing, yet its vacuum step lies 0.26 ± 0.05 V from that of the stack with no layer, for an unknown cause. So the zero of these shifts is unsure by about that much, and those from the blank were mostly more negative than the measured ones.", "threshold_shift_of_all_cells_V": {"mean": -0.801, "standard_error": 0.067, "cells": 128, "mean_from_the_stack_with_no_layer": -0.536}, "r2SCAN": {"vacuum_step_hafnia_less_silica_eV": -1.544, "slab_gap_eV": 3.771, "highest_filled_state_shares": {"Si": 0.05, "O": 0.94, "Hf": 0.0, "Pr": 0.0, "Sr": 0.01}, "lowest_empty_state_shares": {"Si": 0.0, "O": 0.4, "Hf": 0.6, "Pr": 0.0, "Sr": 0.0}, "threshold_shift_V": -0.373, "largest_force_left_eV_per_angstrom": 0.119, "dopants": {"Pr": {"effective_coordination_number": 5.44, "oxygen_bond_angstrom": 2.406, "share_of_its_oxygens_on_Si": 0.5, "share_of_its_oxygens_on_Hf": 0.5}, "Sr": {"effective_coordination_number": 4.76, "oxygen_bond_angstrom": 2.459, "share_of_its_oxygens_on_Si": 0.45, "share_of_its_oxygens_on_Hf": 0.64}}, "Si_O_Si_bridges": 42, "oxygens_on_one_Si": 12, "O_O_bonds": 0}, "structure_from_the_learned_potentials": {"cell_angstrom": [10.5, 10.5, 29.0], "elements": "Si Si O O Si O Si O O O O O Si O O O Si O O O O Si O O Si O O O O O Si O O O O O O Si O O Si O O O Si O O O O O O Si O Si O O O Si O Si Si O Si Si Si Si Si O Si O Si O O O O Hf O Hf O O Hf O O Hf Hf Hf O Hf Hf O Hf O O O O O O O O Hf Hf O O O Hf Hf O Hf O O O O O Hf O O Hf Hf O O O Hf O O O O O Hf O O O Hf Hf O O O O Hf Hf Hf O O O O O O O O O Pr Pr O Sr Pr O O O Sr Pr O O Pr Pr", "tags": "1110110010101001010011110011100110001110111001110010000001111010000001102221222211111211211112222121222122122211211222111121112111222122112121211111111111111111111", "positions_angstrom": [[5.525, 0.892, 10.879], [9.593, 3.578, 11.387], [7.827, 1.73, 9.363], [8.092, 8.083, 7.597], [0.133, 2.501, 8.869], [8.342, 4.566, 11.018], [3.524, 4.917, 7.622], [3.116, 3.634, 6.678], [2.874, 9.49, 10.542], [4.098, 6.416, 5.13], [3.642, 3.308, 11.327], [0.769, 2.7, 5.701], [1.776, 10.06, 11.561], [2.774, 8.664, 6.1], [2.64, 6.227, 7.263], [4.248, 0.946, 11.973], [5.498, 5.743, 5.763], [0.128, 3.583, 10.099], [1.29, 6.825, 5.175], [4.812, 10.078, 5.694], [4.462, 7.733, 9.559], [4.452, 4.366, 10.374], [1.208, 6.791, 11.2], [8.443, 9.971, 10.686], [6.309, 0.128, 5.889], [5.06, 5.32, 7.269], [5.416, 9.942, 10.157], [4.283, 5.729, 11.274], [3.42, 4.494, 9.152], [6.863, 2.955, 7.332], [2.055, 2.389, 6.658], [5.359, 1.841, 9.513], [2.092, 9.716, 13.13], [10.346, 6.828, 7.516], [1.585, 2.335, 8.216], [8.13, 5.674, 8.61], [0.414, 9.338, 11.164], [5.615, 4.213, 15.161], [1.771, 1.204, 11.393], [6.619, 6.899, 5.707], [8.849, 0.92, 10.332], [10.222, 1.061, 9.446], [9.464, 7.501, 9.897], [3.594, 10.123, 8.13], [2.75, 7.057, 5.87], [6.0, 4.343, 9.907], [6.685, 6.689, 10.665], [4.061, 4.741, 14.972], [6.418, 1.572, 5.129], [9.166, 7.465, 5.275], [5.736, 2.802, 16.041], [3.431, 10.082, 6.523], [10.021, 4.987, 5.764], [7.791, 7.989, 5.989], [2.642, 0.963, 6.159], [6.151, 4.342, 5.155], [6.517, 0.387, 7.474], [5.105, 7.121, 10.956], [6.684, 0.989, 11.954], [4.062, 9.323, 9.494], [3.01, 1.99, 12.095], [9.66, 3.036, 7.685], [7.331, 5.308, 10.012], [9.029, 7.041, 8.436], [10.364, 6.546, 5.905], [6.956, 3.012, 5.699], [6.589, 1.735, 8.359], [8.534, 3.008, 5.302], [9.867, 3.431, 6.11], [9.077, 2.026, 11.603], [10.442, 7.766, 11.165], [7.341, 9.453, 5.436], [6.012, 7.475, 23.864], [8.404, 9.224, 21.857], [3.204, 0.474, 23.812], [9.38, 10.348, 16.548], [5.683, 2.225, 22.053], [9.821, 0.471, 22.342], [6.011, 0.475, 23.865], [3.154, 9.226, 21.855], [2.681, 5.832, 15.97], [4.024, 2.44, 17.925], [1.392, 5.596, 19.256], [3.128, 1.992, 19.605], [0.299, 4.012, 18.308], [7.155, 9.224, 23.442], [9.646, 2.385, 17.934], [8.496, 2.177, 19.53], [4.57, 7.475, 22.338], [9.52, 5.77, 18.135], [2.599, 9.204, 16.983], [6.444, 3.929, 13.827], [0.921, 10.11, 16.151], [5.683, 5.724, 22.052], [3.154, 2.226, 21.855], [0.762, 0.471, 23.868], [3.154, 5.728, 21.856], [6.706, 2.446, 18.733], [8.452, 3.976, 23.816], [8.234, 5.911, 19.735], [1.907, 5.722, 23.443], [6.011, 3.976, 23.866], [0.432, 9.223, 22.055], [1.443, 2.906, 19.416], [7.156, 5.724, 23.443], [1.907, 2.222, 23.443], [8.963, 8.96, 15.306], [7.156, 2.224, 23.443], [0.762, 3.973, 23.871], [3.202, 3.974, 23.811], [2.263, 8.062, 18.888], [4.564, 9.222, 17.956], [8.404, 2.226, 21.858], [5.488, 3.91, 17.987], [3.596, 7.863, 15.753], [3.204, 7.475, 23.814], [9.819, 7.472, 22.343], [4.57, 3.976, 22.338], [4.547, 0.533, 20.272], [9.31, 3.99, 20.092], [6.265, 0.116, 14.826], [3.309, 5.767, 19.708], [0.432, 5.722, 22.056], [7.84, 10.429, 18.03], [1.687, 6.184, 14.293], [9.74, 7.49, 20.234], [0.431, 2.223, 22.058], [3.658, 9.295, 19.757], [4.212, 3.981, 20.08], [10.006, 9.047, 18.171], [0.763, 7.472, 23.868], [1.908, 9.221, 23.442], [9.819, 3.972, 22.344], [9.57, 1.389, 15.26], [8.453, 7.475, 23.817], [8.453, 0.473, 23.815], [3.931, 5.558, 17.798], [8.6, 9.242, 19.588], [4.571, 0.476, 22.34], [0.427, 7.268, 18.481], [5.682, 9.225, 22.052], [9.383, 0.516, 20.253], [8.404, 5.727, 21.858], [6.57, 5.193, 19.083], [7.351, 7.722, 19.297], [9.605, 7.613, 12.553], [10.344, 4.044, 12.702], [2.467, 0.169, 18.766], [5.122, 8.04, 12.267], [5.625, 0.712, 17.081], [1.874, 5.05, 12.397], [1.434, 4.215, 16.61], [5.859, 7.225, 17.481], [4.352, 9.585, 13.969], [3.432, 0.21, 15.858], [4.428, 7.398, 20.218], [6.213, 5.141, 16.375], [7.525, 8.755, 12.3], [1.522, 1.87, 15.522], [2.548, 2.478, 13.54], [1.235, 7.37, 16.631], [0.443, 8.205, 14.375], [7.574, 1.929, 13.887]]}, "structure_after_r2SCAN": {"cell_angstrom": [10.5, 10.5, 29.0], "elements": "Si Si O O Si O Si O O O O O Si O O O Si O O O O Si O O Si O O O O O Si O O O O O O Si O O Si O O O Si O O O O O O Si O Si O O O Si O Si Si O Si Si Si Si Si O Si O Si O O O O Hf O Hf O O Hf O O Hf Hf Hf O Hf Hf O Hf O O O O O O O O Hf Hf O O O Hf Hf O Hf O O O O O Hf O O Hf Hf O O O Hf O O O O O Hf O O O Hf Hf O O O O Hf Hf Hf O O O O O O O O O Pr Pr O Sr Pr O O O Sr Pr O O Pr Pr", "tags": "1110110010101001010011110011100110001110111001110010000001111010000001102221222211111211211112222121222122122211211222111121112111222122112121211111111111111111111", "positions_angstrom": [[5.451, 1.152, 10.782], [9.73, 3.792, 11.383], [7.749, 1.622, 9.433], [8.092, 8.083, 7.597], [0.134, 2.527, 8.888], [8.468, 4.776, 11.064], [3.524, 4.917, 7.622], [3.116, 3.634, 6.678], [2.937, 9.55, 10.528], [4.098, 6.416, 5.13], [3.695, 3.467, 11.312], [0.769, 2.7, 5.701], [1.802, 10.203, 11.438], [2.774, 8.664, 6.1], [2.64, 6.227, 7.263], [4.168, 1.089, 11.883], [5.498, 5.743, 5.763], [0.176, 3.682, 10.047], [1.29, 6.825, 5.175], [4.812, 10.078, 5.694], [4.621, 7.871, 9.565], [4.52, 4.502, 10.362], [1.28, 6.789, 10.894], [8.494, 10.25, 11.285], [6.309, 0.128, 5.889], [5.06, 5.32, 7.269], [5.449, 10.152, 10.165], [4.348, 5.886, 11.234], [3.46, 4.575, 9.166], [6.863, 2.955, 7.332], [2.055, 2.389, 6.658], [5.262, 1.985, 9.355], [2.128, 10.011, 13.026], [10.346, 6.828, 7.516], [1.585, 2.335, 8.216], [8.13, 5.674, 8.61], [0.487, 9.345, 11.156], [5.552, 4.818, 14.751], [1.766, 1.339, 11.195], [6.619, 6.899, 5.707], [8.813, 1.075, 10.542], [10.145, 1.148, 9.566], [9.437, 7.64, 9.852], [3.594, 10.123, 8.13], [2.75, 7.057, 5.87], [6.076, 4.422, 9.959], [6.771, 6.792, 10.701], [3.962, 5.252, 14.59], [6.418, 1.572, 5.129], [9.166, 7.465, 5.275], [5.756, 3.416, 15.648], [3.431, 10.082, 6.523], [10.021, 4.987, 5.764], [7.791, 7.989, 5.989], [2.642, 0.963, 6.159], [6.151, 4.342, 5.155], [6.517, 0.387, 7.474], [5.213, 7.267, 10.978], [6.549, 1.595, 11.795], [4.146, 9.426, 9.499], [2.943, 2.161, 11.966], [9.66, 3.036, 7.685], [7.388, 5.4, 10.058], [9.029, 7.041, 8.436], [10.364, 6.546, 5.905], [6.956, 3.012, 5.699], [6.589, 1.735, 8.359], [8.534, 3.008, 5.302], [9.867, 3.431, 6.11], [9.081, 2.309, 11.659], [10.528, 7.756, 11.052], [7.341, 9.453, 5.436], [5.938, 8.134, 23.536], [8.33, 9.882, 21.529], [3.13, 1.133, 23.483], [9.134, 10.684, 16.097], [5.609, 2.883, 21.725], [9.747, 1.129, 22.014], [5.937, 1.134, 23.536], [3.08, 9.884, 21.526], [2.659, 6.373, 15.721], [4.017, 3.134, 17.6], [1.383, 6.268, 18.916], [3.104, 2.666, 19.271], [0.268, 4.672, 17.997], [7.081, 9.882, 23.113], [9.608, 3.089, 17.629], [8.458, 2.87, 19.213], [4.496, 8.133, 22.009], [9.474, 6.403, 17.823], [2.518, 9.823, 16.654], [6.386, 4.564, 13.426], [0.739, 10.595, 15.818], [5.609, 6.382, 21.724], [3.08, 2.884, 21.527], [0.688, 1.13, 23.539], [3.08, 6.386, 21.527], [6.701, 3.035, 18.33], [8.378, 4.634, 23.488], [8.191, 6.548, 19.419], [1.833, 6.38, 23.114], [5.937, 4.634, 23.538], [0.358, 9.882, 21.726], [1.431, 3.603, 19.124], [7.083, 6.382, 23.114], [1.833, 2.881, 23.114], [8.825, 9.257, 14.856], [7.082, 2.882, 23.114], [0.688, 4.631, 23.542], [3.128, 4.633, 23.482], [2.097, 8.843, 18.586], [4.493, 9.821, 17.656], [8.33, 2.884, 21.53], [5.509, 4.532, 17.563], [3.582, 8.418, 15.511], [3.13, 8.133, 23.485], [9.745, 8.131, 22.014], [4.497, 4.634, 22.01], [4.486, 1.188, 19.942], [9.284, 4.656, 19.806], [6.258, 0.563, 14.723], [3.29, 6.361, 19.4], [0.358, 6.381, 21.727], [7.644, 10.849, 17.607], [1.748, 6.709, 14.026], [9.677, 8.148, 19.906], [0.357, 2.881, 21.729], [3.572, 9.958, 19.424], [4.193, 4.616, 19.807], [9.837, 9.604, 17.785], [0.689, 8.131, 23.539], [1.834, 9.88, 23.113], [9.746, 4.63, 22.015], [9.358, 1.835, 14.996], [8.379, 8.133, 23.489], [8.379, 1.132, 23.487], [3.932, 6.157, 17.49], [8.483, 9.87, 19.235], [4.497, 1.134, 22.011], [0.367, 7.907, 18.171], [5.608, 9.884, 21.723], [9.262, 1.159, 19.882], [8.33, 6.385, 21.529], [6.582, 5.791, 18.682], [7.247, 8.324, 19.078], [9.755, 7.53, 12.459], [10.548, 4.236, 12.664], [2.446, 0.881, 18.39], [5.2, 8.204, 12.276], [5.494, 1.324, 16.817], [2.077, 5.29, 12.359], [1.391, 4.761, 16.299], [5.832, 7.88, 17.173], [4.393, 9.94, 13.799], [3.334, 0.776, 15.562], [4.314, 8.044, 19.885], [6.115, 5.807, 15.94], [7.675, 8.618, 12.616], [1.21, 2.374, 15.241], [2.428, 2.736, 13.351], [1.206, 7.9, 16.333], [0.482, 8.628, 14.088], [7.405, 2.446, 13.684]]}, "notes_on_the_results": {"known_limit": "Where our DFT code holds a lanthanide's 4f shell in the core, it uses pslibrary's PAW files with an added f projector. That projector was set by agreement with VASP, so a repeat in VASP isn't wholly independent. "}, "run_times": ["melt and quench of 2 cells with the learned potential PET-MAD, 64 runs (163 atoms): 2,326 to 5,967 s each on 4 vCPUs (AMD EPYC, Intel Xeon).", "r²SCAN relaxation in our DFT code, 128 runs (163 atoms): 181 to 1,067 s each on 16 vCPUs (AMD EPYC, Intel Xeon).", "HSE06 single point in our DFT code, 4 runs (163 atoms): 485 to 1,467 s each on 16 vCPUs (AMD EPYC, Intel Xeon)."]}